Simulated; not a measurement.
{"material": "amorphous Al₀.₈Si₀.₂O₀.₉₇N₀.₄₂ on Si", "family": "amorphous insulators on silicon, germanium and other cubic channels", "design": {"channel": "Si", "host": "Al", "guest": "Si", "share": 0.2, "nitrogen": 0.3}, "what": "one periodic stack of amorphous Al₀.₈Si₀.₂O₀.₉₇N₀.₄₂ and Si(001), with two interfaces", "formula": "Al48N30O67Si100", "method": "A stack is periodic, with two abrupt interfaces on Si(001), and has no native oxide, interlayer, hydrogen or fixed charge. The insulator has just enough extra anions to take the electrons of the faces' cut bonds. The insulator was melted and quenched between the faces by the learned potential PET-MAD, with every mass set to 25 u, under restraints that keep the channel whole, its back bonds free of anions, the anions apart and the film unpolarised. Then r²SCAN relaxed it for up to about eight steps at one k-point, with the channel's inner planes held, and lined up the two sides by the potentials at their atoms. The insulator's edges are medians over 6 cells of the glass alone, which PET-MAD quenched and r²SCAN relaxed. They are from PBE0 with 1/ε∞ of exact exchange, in one snapshot of PET-MAD's zero-point and 300 K vibrations. The channel's edges are HSE06's at r²SCAN's lattice, with the valence edge raised as spin–orbit coupling raises r²SCAN's. The code is our DFT code, but for the channel's lattice and spin–orbit shift and the glass's ε∞, which are VASP's.", "check_against_measurements": {"summary": "This method failed its check, against internal photoemission from one group on 12 channels and photoemission from seven groups on silicon. Between channels, a change in the insulator's conduction edge over the channel's valence edge was 0.68 eV off (root mean square), where 0.5 was allowed and predicting no change gives 0.70. A change of insulator was 0.69 eV off for electrons, against 0.64, and 0.87 for holes, against 0.92. Without silica, both were about twice as far off as predicting no change. Against internal photoemission, the conduction edges of insulators other than silica lay 0.5 eV too low on silicon, on average, and 0.5 eV too high on germanium. Barriers for holes were 0.7 eV too high on average, and Al₂O₃'s and HfO₂'s on silicon 0.9 to 2.3 eV too high. Nine of the alloy channels weren't compared, SiGe among them. The channel's gap, which the barrier for electrons subtracts, is unchecked, as are the density, the permittivity and the bonds.", "properties": {}}, "caveats": ["The potential feels no long-range field, and it sets where the ions near the interface end up, and so the interface's dipole. Melting eight pairs again in r²SCAN moved their mean barriers by up to 0.7 eV, and the standard errors leave that out.", "A stack has a gap if r²SCAN gives it over 0.3 eV at its one k-point. The others are averaged in, and the mean is unsound if they are the majority.", "By our own rule, a cell is partly crystallised if its cations' strongest Bragg peak is over half a perfect crystal's. Glassy ones have 0.15 to 0.4 of it, and some lie between.", "The hybrid's gaps of these glasses can miss those of real films by about 2 eV either way. Silica's is 9.9 eV against a measured 8.9 (Afanas'ev and Stesmans, 2000)."], "why_null": "On silicon, melts by this potential put the conduction edges of Al₂O₃, AlN and ZrO₂ 0.9 to 1.7 eV below those from internal photoemission, so such melts' barriers are left null where the cations are mostly Al or mostly Zr.", "against_photoemission": "This very pair wasn't compared. In the check's Al₂O₃ on Si, the insulator's conduction edge over the channel's valence edge is 1.37 eV below the median of 4 series of measurements (whose values span 0.6 eV), and the barrier for holes is 1.87 eV above the median of 6 series of measurements (whose values span 1.0 eV). Nitrogen moves the valence edge, and this design may miss by another amount.", "this_stack": {"electron_barrier_ev": null, "hole_barrier_ev": null, "r2scan_gap_at_one_k_point_ev": 0.322}, "mean_of_all_stacks": {"electron_barrier_ev": null, "hole_barrier_ev": null, "percent_with_a_gap": 70.0}, "partly_crystallised": false, "strongest_bragg_peak_of_the_cations": 0.243, "mean_atom_of_the_channel_faces": {"bonds_to_insulator_anions": 1.875, "bonds_to_insulator_cations": 0.062, "bonds_along_the_face": 0.125, "share_with_under_four_bonds": 0.0}, "largest_force_left_ev_angstrom": 0.047, "quench_ps": 13.8, "structure_from_learned_potential": {"lattice_angstrom": [[10.88, 0.0, 0.0], [0.0, 10.88, 0.0], [0.0, 0.0, 32.189]], "sites_fractional": [["Si", 0.0585, 0.0586, 0.4278], ["Si", 0.2179, 0.2153, 0.4197], ["Si", 0.0286, 0.5195, 0.4151], ["Si", 0.2405, 0.7296, 0.4309], ["Si", 0.5202, 0.0305, 0.4247], ["Si", 0.7442, 0.2276, 0.42], ["Si", 0.5109, 0.5275, 0.4224], ["Si", 0.7506, 0.7078, 0.4255], ["Si", 0.1337, 0.3709, 0.3774], ["Si", 0.3762, 0.1255, 0.3792], ["Si", 0.1375, 0.884, 0.3877], ["Si", 0.3702, 0.6319, 0.3797], ["Si", 0.6244, 0.3761, 0.3825], ["Si", 0.8924, 0.1231, 0.3817], ["Si", 0.6322, 0.8703, 0.3872], ["Si", 0.8818, 0.6243, 0.3743], ["Si", 0.0015, 0.2519, 0.337], ["Si", 0.2517, 0.9986, 0.3385], ["Si", 0.0084, 0.7623, 0.3396], ["Si", 0.2547, 0.502, 0.3371], ["Si", 0.501, 0.2537, 0.3384], ["Si", 0.7542, 0.9971, 0.3414], ["Si", 0.5033, 0.7556, 0.3401], ["Si", 0.748, 0.4976, 0.3374], ["Si", 0.125, 0.125, 0.2957], ["Si", 0.375, 0.375, 0.2957], ["Si", 0.125, 0.625, 0.2957], ["Si", 0.375, 0.875, 0.2957], ["Si", 0.625, 0.125, 0.2957], ["Si", 0.875, 0.375, 0.2957], ["Si", 0.625, 0.625, 0.2957], ["Si", 0.875, 0.875, 0.2957], ["Si", 0.0, 0.0, 0.2535], ["Si", 0.25, 0.25, 0.2535], ["Si", 0.0, 0.5, 0.2535], ["Si", 0.25, 0.75, 0.2535], ["Si", 0.5, 0.0, 0.2535], ["Si", 0.75, 0.25, 0.2535], ["Si", 0.5, 0.5, 0.2535], ["Si", 0.75, 0.75, 0.2535], ["Si", 0.125, 0.375, 0.2112], ["Si", 0.375, 0.125, 0.2112], ["Si", 0.125, 0.875, 0.2112], ["Si", 0.375, 0.625, 0.2112], ["Si", 0.625, 0.375, 0.2112], ["Si", 0.875, 0.125, 0.2112], ["Si", 0.625, 0.875, 0.2112], ["Si", 0.875, 0.625, 0.2112], ["Si", 0.0, 0.25, 0.169], ["Si", 0.25, 0.0, 0.169], ["Si", 0.0, 0.75, 0.169], ["Si", 0.25, 0.5, 0.169], ["Si", 0.5, 0.25, 0.169], ["Si", 0.75, 0.0, 0.169], ["Si", 0.5, 0.75, 0.169], ["Si", 0.75, 0.5, 0.169], ["Si", 0.125, 0.125, 0.1267], ["Si", 0.375, 0.375, 0.1267], ["Si", 0.125, 0.625, 0.1267], ["Si", 0.375, 0.875, 0.1267], ["Si", 0.625, 0.125, 0.1267], ["Si", 0.875, 0.375, 0.1267], ["Si", 0.625, 0.625, 0.1267], ["Si", 0.875, 0.875, 0.1267], ["Si", 0.0015, 0.9993, 0.0859], ["Si", 0.2536, 0.251, 0.0825], ["Si", 0.992, 0.5063, 0.083], ["Si", 0.2439, 0.7568, 0.0818], ["Si", 0.4981, 0.9979, 0.0832], ["Si", 0.749, 0.2534, 0.0853], ["Si", 0.4887, 0.5045, 0.0824], ["Si", 0.7461, 0.7505, 0.0851], ["Si", 0.1165, 0.3772, 0.0428], ["Si", 0.3842, 0.1255, 0.0381], ["Si", 0.1102, 0.878, 0.0384], ["Si", 0.3644, 0.6371, 0.0365], ["Si", 0.6166, 0.3702, 0.0435], ["Si", 0.8719, 0.1188, 0.0459], ["Si", 0.6204, 0.8671, 0.0415], ["Si", 0.861, 0.6307, 0.0394], ["Si", 0.0024, 0.2333, 0.0034], ["Si", 0.2268, 0.0239, 0.0003], ["Si", 0.9496, 0.7832, 0.9945], ["Si", 0.2417, 0.495, 0.9981], ["Si", 0.5611, 0.2055, 0.9967], ["Si", 0.7573, 0.9878, 0.0032], ["Si", 0.5163, 0.7358, 0.9916], ["Si", 0.7097, 0.5159, 0.0005], ["Al", 0.532, 0.8782, 0.789], ["O", 0.782, 0.7285, 0.8954], ["O", 0.3784, 0.677, 0.556], ["Al", 0.8716, 0.4632, 0.6369], ["N", 0.2397, 0.632, 0.7446], ["O", 0.7225, 0.4732, 0.7732], ["O", 0.0877, 0.7197, 0.684], ["Al", 0.2438, 0.6027, 0.5788], ["Si", 0.2939, 0.4132, 0.6475], ["O", 0.5282, 0.2661, 0.9509], ["N", 0.8895, 0.6828, 0.7419], ["Al", 0.4015, 0.2201, 0.4884], ["O", 0.6454, 0.3634, 0.6879], ["Si", 0.7503, 0.6689, 0.6094], ["O", 0.1562, 0.2054, 0.557], ["Al", 0.42, 0.2832, 0.8064], ["O", 0.2199, 0.9304, 0.675], ["Si", 0.8519, 0.3584, 0.9309], ["Al", 0.1883, 0.1994, 0.8444], ["O", 0.014, 0.6294, 0.5231], ["Al", 0.0358, 0.5765, 0.9264], ["Al", 0.2994, 0.9614, 0.8242], ["O", 0.3997, 0.4631, 0.9031], ["Al", 0.2783, 0.1036, 0.5672], ["Al", 0.3658, 0.9136, 0.4997], ["Si", 0.101, 0.8684, 0.6975], ["O", 0.0064, 0.8896, 0.5506], ["Si", 0.4821, 0.1175, 0.8592], ["O", 0.2863, 0.9171, 0.8783], ["O", 0.1242, 0.5747, 0.8784], ["N", 0.1144, 0.6327, 0.4368], ["N", 0.5274, 0.277, 0.8532], ["O", 0.6048, 0.9994, 0.751], ["Al", 0.8594, 0.7811, 0.6917], ["O", 0.4099, 0.1623, 0.5416], ["O", 0.2537, 0.1346, 0.73], ["Si", 0.7224, 0.2393, 0.6633], ["N", 0.6701, 0.0991, 0.9783], ["Al", 0.5418, 0.0677, 0.5276], ["O", 0.1762, 0.517, 0.9504], ["O", 0.7592, 0.4185, 0.9654], ["Al", 0.7021, 0.2945, 0.8518], ["Al", 0.8748, 0.5368, 0.7743], ["O", 0.1497, 0.7355, 0.8167], ["O", 0.2701, 0.9819, 0.9546], ["O", 0.6384, 0.1219, 0.425], ["O", 0.2468, 0.3, 0.9245], ["Al", 0.9114, 0.073, 0.7058], ["Al", 0.0639, 0.6036, 0.7288], ["O", 0.5363, 0.3062, 0.4835], ["Si", 0.6734, 0.2976, 0.5036], ["Si", 0.0269, 0.9381, 0.7858], ["Al", 0.3947, 0.346, 0.9431], ["N", 0.0496, 0.0692, 0.4821], ["Al", 0.1249, 0.9576, 0.8818], ["O", 0.8815, 0.904, 0.8064], ["O", 0.0025, 0.7034, 0.9559], ["O", 0.3617, 0.4092, 0.9902], ["Al", 0.6378, 0.9853, 0.6975], ["O", 0.2351, 0.9732, 0.5307], ["O", 0.8782, 0.6297, 0.8251], ["Al", 0.3488, 0.5077, 0.7422], ["Al", 0.0573, 0.6124, 0.8292], ["N", 0.7501, 0.1131, 0.6923], ["Si", 0.618, 0.1247, 0.783], ["O", 0.8552, 0.3039, 0.6502], ["Al", 0.9854, 0.731, 0.5623], ["N", 0.748, 0.1751, 0.8109], ["Al", 0.6142, 0.3864, 0.7422], ["Al", 0.1166, 0.2098, 0.9341], ["Al", 0.5754, 0.4836, 0.6509], ["N", 0.1199, 0.8604, 0.7515], ["O", 0.6196, 0.7605, 0.6077], ["O", 0.9949, 0.4526, 0.6019], ["O", 0.6279, 0.6198, 0.4303], ["O", 0.1082, 0.6877, 0.5968], ["N", 0.3629, 0.8511, 0.7874], ["O", 0.9987, 0.3295, 0.5155], ["O", 0.8124, 0.6889, 0.5632], ["N", 0.3427, 0.1314, 0.8312], ["O", 0.4328, 0.1669, 0.6835], ["Al", 0.2316, 0.4548, 0.8962], ["O", 0.3327, 0.4032, 0.6971], ["Al", 0.7574, 0.0201, 0.8372], ["O", 0.0885, 0.8346, 0.4774], ["N", 0.7174, 0.5237, 0.6232], ["O", 0.6125, 0.6192, 0.9805], ["N", 0.7915, 0.2637, 0.4682], ["O", 0.4395, 0.5198, 0.4664], ["O", 0.356, 0.0909, 0.6162], ["Al", 0.0008, 0.6975, 0.4759], ["O", 0.5117, 0.6243, 0.6656], ["O", 0.1182, 0.1239, 0.8877], ["O", 0.7646, 0.9994, 0.8915], ["Al", 0.1076, 0.1635, 0.7478], ["N", 0.248, 0.2504, 0.4702], ["O", 0.6869, 0.4636, 0.864], ["O", 0.123, 0.1365, 0.9848], ["O", 0.017, 0.2071, 0.7037], ["N", 0.3129, 0.3648, 0.7726], ["O", 0.6244, 0.2114, 0.6265], ["O", 0.203, 0.3646, 0.8501], ["O", 0.4848, 0.5345, 0.8226], ["Si", 0.0835, 0.9419, 0.5116], ["O", 0.7607, 0.2543, 0.9027], ["Al", 0.1189, 0.3612, 0.58], ["O", 0.1249, 0.9828, 0.8231], ["N", 0.9565, 0.922, 0.6881], ["Al", 0.3486, 0.0242, 0.671], ["Al", 0.4278, 0.6438, 0.4995], ["Al", 0.0903, 0.6024, 0.6444], ["Al", 0.1604, 0.3888, 0.796], ["Al", 0.3644, 0.252, 0.7268], ["N", 0.1803, 0.3164, 0.6351], ["O", 0.4914, 0.9121, 0.5424], ["Al", 0.6615, 0.105, 0.922], ["N", 0.3412, 0.7685, 0.4719], ["O", 0.6616, 0.1719, 0.5329], ["N", 0.8479, 0.8908, 0.9727], ["N", 0.826, 0.7054, 0.471], ["O", 0.4391, 0.3826, 0.6291], ["Al", 0.8025, 0.5825, 0.8768], ["O", 0.6974, 0.8322, 0.6889], ["Al", 0.8502, 0.8621, 0.9143], ["O", 0.225, 0.4607, 0.5577], ["N", 0.6443, 0.7509, 0.7891], ["N", 0.0067, 0.4947, 0.6819], ["Si", 0.2341, 0.7613, 0.7743], ["Al", 0.0403, 0.3298, 0.6681], ["N", 0.5707, 0.0231, 0.8237], ["N", 0.4585, 0.043, 0.4745], ["O", 0.5859, 0.6733, 0.521], ["N", 0.5315, 0.2454, 0.7621], ["N", 0.753, 0.4411, 0.5142], ["Al", 0.5194, 0.452, 0.866], ["O", 0.2554, 0.5567, 0.6354], ["O", 0.4661, 0.8105, 0.9512], ["Al", 0.5232, 0.7622, 0.5622], ["O", 0.4932, 0.9261, 0.6723], ["Al", 0.5615, 0.7737, 0.6631], ["O", 0.8601, 0.714, 0.6401], ["Al", 0.5879, 0.5932, 0.7867], ["Al", 0.395, 0.9336, 0.9237], ["Al", 0.1101, 0.218, 0.5033], ["O", 0.94, 0.4599, 0.451], ["Al", 0.8121, 0.759, 0.7892], ["O", 0.984, 0.0599, 0.7593], ["Al", 0.7472, 0.6163, 0.5143], ["N", 0.9694, 0.2747, 0.9527], ["Si", 0.8822, 0.3804, 0.4891], ["N", 0.5027, 0.0538, 0.9055], ["N", 0.9101, 0.4807, 0.9046], ["Al", 0.465, 0.2148, 0.6319], ["N", 0.0401, 0.5004, 0.7827], ["O", 0.5144, 0.5178, 0.7426], ["O", 0.9965, 0.8847, 0.8946], ["O", 0.1072, 0.2331, 0.7969]]}, "structure_after_r2scan": {"lattice_angstrom": [[10.88, 0.0, 0.0], [0.0, 10.88, 0.0], [0.0, 0.0, 32.189]], "sites_fractional": [["Si", 0.0612, 0.0561, 0.4283], ["Si", 0.2201, 0.2119, 0.4206], ["Si", 0.0314, 0.5166, 0.4158], ["Si", 0.244, 0.7265, 0.4322], ["Si", 0.5239, 0.0283, 0.4246], ["Si", 0.7465, 0.225, 0.4197], ["Si", 0.5162, 0.525, 0.4234], ["Si", 0.7552, 0.7045, 0.4276], ["Si", 0.1363, 0.3676, 0.3777], ["Si", 0.3777, 0.1234, 0.3792], ["Si", 0.1389, 0.8814, 0.3877], ["Si", 0.3747, 0.6297, 0.3802], ["Si", 0.6268, 0.3749, 0.3825], ["Si", 0.8951, 0.1196, 0.3815], ["Si", 0.6356, 0.8667, 0.3874], ["Si", 0.8834, 0.6233, 0.3749], ["Si", 0.0017, 0.2515, 0.3372], ["Si", 0.2516, 0.9976, 0.3386], ["Si", 0.0088, 0.7616, 0.3401], ["Si", 0.2551, 0.5023, 0.3382], ["Si", 0.5017, 0.2536, 0.339], ["Si", 0.7546, 0.9965, 0.3417], ["Si", 0.5046, 0.7547, 0.3402], ["Si", 0.7488, 0.4982, 0.3378], ["Si", 0.125, 0.125, 0.2957], ["Si", 0.375, 0.375, 0.2957], ["Si", 0.125, 0.625, 0.2957], ["Si", 0.375, 0.875, 0.2957], ["Si", 0.625, 0.125, 0.2957], ["Si", 0.875, 0.375, 0.2957], ["Si", 0.625, 0.625, 0.2957], ["Si", 0.875, 0.875, 0.2957], ["Si", 0.0, 0.0, 0.2535], ["Si", 0.25, 0.25, 0.2535], ["Si", 0.0, 0.5, 0.2535], ["Si", 0.25, 0.75, 0.2535], ["Si", 0.5, 0.0, 0.2535], ["Si", 0.75, 0.25, 0.2535], ["Si", 0.5, 0.5, 0.2535], ["Si", 0.75, 0.75, 0.2535], ["Si", 0.125, 0.375, 0.2112], ["Si", 0.375, 0.125, 0.2112], ["Si", 0.125, 0.875, 0.2112], ["Si", 0.375, 0.625, 0.2112], ["Si", 0.625, 0.375, 0.2112], ["Si", 0.875, 0.125, 0.2112], ["Si", 0.625, 0.875, 0.2112], ["Si", 0.875, 0.625, 0.2112], ["Si", 0.0, 0.25, 0.169], ["Si", 0.25, 0.0, 0.169], ["Si", 0.0, 0.75, 0.169], ["Si", 0.25, 0.5, 0.169], ["Si", 0.5, 0.25, 0.169], ["Si", 0.75, 0.0, 0.169], ["Si", 0.5, 0.75, 0.169], ["Si", 0.75, 0.5, 0.169], ["Si", 0.125, 0.125, 0.1267], ["Si", 0.375, 0.375, 0.1267], ["Si", 0.125, 0.625, 0.1267], ["Si", 0.375, 0.875, 0.1267], ["Si", 0.625, 0.125, 0.1267], ["Si", 0.875, 0.375, 0.1267], ["Si", 0.625, 0.625, 0.1267], ["Si", 0.875, 0.875, 0.1267], ["Si", 0.0016, 0.9994, 0.0863], ["Si", 0.2529, 0.2512, 0.0831], ["Si", 0.9917, 0.5066, 0.0835], ["Si", 0.2436, 0.7562, 0.0821], ["Si", 0.4975, 0.9976, 0.0837], ["Si", 0.7488, 0.2536, 0.0857], ["Si", 0.488, 0.5042, 0.0829], ["Si", 0.7458, 0.7497, 0.0854], ["Si", 0.1148, 0.3761, 0.0435], ["Si", 0.382, 0.1253, 0.0387], ["Si", 0.1087, 0.8761, 0.0388], ["Si", 0.3632, 0.6348, 0.0369], ["Si", 0.615, 0.3696, 0.0442], ["Si", 0.8704, 0.1179, 0.0466], ["Si", 0.6183, 0.8655, 0.0423], ["Si", 0.8608, 0.6293, 0.0396], ["Si", 0.001, 0.2323, 0.0048], ["Si", 0.2243, 0.0228, 0.0017], ["Si", 0.9492, 0.7815, 0.9954], ["Si", 0.243, 0.4891, 0.999], ["Si", 0.5582, 0.204, 0.9989], ["Si", 0.7559, 0.9854, 0.0049], ["Si", 0.5138, 0.7348, 0.9931], ["Si", 0.7081, 0.5158, 0.002], ["Al", 0.5321, 0.88, 0.7904], ["O", 0.7773, 0.7288, 0.8971], ["O", 0.3835, 0.6724, 0.5564], ["Al", 0.8834, 0.4434, 0.6378], ["N", 0.2405, 0.6337, 0.746], ["O", 0.7235, 0.4735, 0.7754], ["O", 0.0938, 0.7259, 0.6865], ["Al", 0.2479, 0.5975, 0.5777], ["Si", 0.3191, 0.4198, 0.6487], ["O", 0.5287, 0.2604, 0.9518], ["N", 0.8934, 0.6807, 0.7421], ["Al", 0.4083, 0.2152, 0.4884], ["O", 0.6378, 0.3617, 0.6909], ["Si", 0.7623, 0.6659, 0.61], ["O", 0.1663, 0.1927, 0.5572], ["Al", 0.4147, 0.2799, 0.8071], ["O", 0.226, 0.933, 0.6762], ["Si", 0.85, 0.359, 0.9322], ["Al", 0.1812, 0.1962, 0.8446], ["O", 0.0309, 0.6271, 0.5255], ["Al", 0.0356, 0.5755, 0.9276], ["Al", 0.2964, 0.962, 0.8251], ["O", 0.397, 0.4581, 0.9045], ["Al", 0.289, 0.0912, 0.5659], ["Al", 0.3745, 0.9082, 0.4989], ["Si", 0.1059, 0.875, 0.699], ["O", 0.0171, 0.8856, 0.552], ["Si", 0.4774, 0.1188, 0.8603], ["O", 0.2809, 0.9171, 0.8792], ["O", 0.1229, 0.5733, 0.8794], ["N", 0.1205, 0.6263, 0.4377], ["N", 0.5241, 0.2784, 0.8538], ["O", 0.5992, 0.999, 0.7521], ["Al", 0.8664, 0.7835, 0.6918], ["O", 0.4182, 0.1575, 0.5417], ["O", 0.2562, 0.1393, 0.7359], ["Si", 0.7129, 0.2347, 0.6673], ["N", 0.666, 0.0969, 0.9811], ["Al", 0.5501, 0.0633, 0.5276], ["O", 0.1755, 0.5129, 0.9516], ["O", 0.757, 0.4176, 0.967], ["Al", 0.7001, 0.2969, 0.8528], ["Al", 0.875, 0.537, 0.7757], ["O", 0.1498, 0.7364, 0.8175], ["O", 0.2664, 0.9813, 0.9557], ["O", 0.6406, 0.1205, 0.4254], ["O", 0.2441, 0.295, 0.9258], ["Al", 0.9149, 0.0797, 0.7039], ["Al", 0.0664, 0.6028, 0.7304], ["O", 0.5424, 0.3018, 0.4845], ["Si", 0.6798, 0.2928, 0.5041], ["Si", 0.0268, 0.9438, 0.7851], ["Al", 0.3931, 0.3383, 0.9435], ["N", 0.0552, 0.062, 0.4828], ["Al", 0.1192, 0.9563, 0.882], ["O", 0.8867, 0.9034, 0.805], ["O", 0.0054, 0.7031, 0.957], ["O", 0.3608, 0.4013, 0.9908], ["Al", 0.6406, 0.9819, 0.6993], ["O", 0.2435, 0.9645, 0.5303], ["O", 0.8783, 0.6312, 0.8262], ["Al", 0.3506, 0.5096, 0.7447], ["Al", 0.0567, 0.6143, 0.8302], ["N", 0.7486, 0.1105, 0.6964], ["Si", 0.6167, 0.1258, 0.7833], ["O", 0.8398, 0.3011, 0.6569], ["Al", 0.9925, 0.7285, 0.5637], ["N", 0.7443, 0.1764, 0.8126], ["Al", 0.6115, 0.3904, 0.7447], ["Al", 0.1125, 0.2067, 0.9348], ["Al", 0.5923, 0.482, 0.6518], ["N", 0.1236, 0.8654, 0.7527], ["O", 0.6278, 0.7538, 0.6081], ["O", 0.0065, 0.3735, 0.6096], ["O", 0.6326, 0.6167, 0.4336], ["O", 0.1116, 0.6759, 0.5989], ["N", 0.3637, 0.851, 0.7895], ["O", 0.0038, 0.3207, 0.5136], ["O", 0.8222, 0.682, 0.5634], ["N", 0.3385, 0.1318, 0.8325], ["O", 0.428, 0.1622, 0.6836], ["Al", 0.2292, 0.451, 0.8975], ["O", 0.3475, 0.408, 0.6989], ["Al", 0.7477, 0.0253, 0.8403], ["O", 0.0957, 0.8271, 0.4782], ["N", 0.7366, 0.5208, 0.625], ["O", 0.6106, 0.6186, 0.9819], ["N", 0.7953, 0.2604, 0.4676], ["O", 0.4426, 0.5139, 0.4671], ["O", 0.364, 0.0793, 0.615], ["Al", 0.0077, 0.6898, 0.4776], ["O", 0.5284, 0.6203, 0.6684], ["O", 0.1114, 0.1224, 0.8883], ["O", 0.7567, 0.0016, 0.8941], ["Al", 0.1075, 0.1699, 0.7474], ["N", 0.2539, 0.2438, 0.4714], ["O", 0.6844, 0.4644, 0.8653], ["O", 0.1207, 0.1359, 0.9863], ["O", 0.0286, 0.2096, 0.7], ["N", 0.3114, 0.3684, 0.7744], ["O", 0.6193, 0.201, 0.6299], ["O", 0.1972, 0.3613, 0.8518], ["O", 0.4839, 0.5487, 0.827], ["Si", 0.0912, 0.9355, 0.5118], ["O", 0.7569, 0.2564, 0.9042], ["Al", 0.1457, 0.3389, 0.583], ["O", 0.1225, 0.9867, 0.8237], ["N", 0.9616, 0.926, 0.6891], ["Al", 0.3593, 0.0158, 0.6681], ["Al", 0.4344, 0.6391, 0.4996], ["Al", 0.1161, 0.6119, 0.6492], ["Al", 0.1587, 0.3893, 0.7976], ["Al", 0.3668, 0.2515, 0.7272], ["N", 0.2221, 0.3085, 0.6359], ["O", 0.4983, 0.907, 0.5426], ["Al", 0.6522, 0.1111, 0.9251], ["N", 0.3478, 0.7628, 0.4724], ["O", 0.67, 0.1668, 0.5333], ["N", 0.8467, 0.8887, 0.9743], ["N", 0.8333, 0.6995, 0.4729], ["O", 0.4595, 0.3879, 0.6296], ["Al", 0.7996, 0.5836, 0.8782], ["O", 0.7041, 0.8313, 0.6911], ["Al", 0.844, 0.8639, 0.9157], ["O", 0.2304, 0.4529, 0.5594], ["N", 0.6477, 0.7557, 0.7913], ["N", 0.0297, 0.4933, 0.6796], ["Si", 0.235, 0.7635, 0.7754], ["Al", 0.071, 0.3289, 0.6629], ["N", 0.5676, 0.0261, 0.8249], ["N", 0.4652, 0.0386, 0.4748], ["O", 0.5918, 0.6665, 0.5221], ["N", 0.5288, 0.2461, 0.7633], ["N", 0.7602, 0.4344, 0.5157], ["Al", 0.5163, 0.4537, 0.8672], ["O", 0.274, 0.5607, 0.6359], ["O", 0.4626, 0.8097, 0.9527], ["Al", 0.5297, 0.7572, 0.5626], ["O", 0.4997, 0.9197, 0.6725], ["Al", 0.5734, 0.7702, 0.6637], ["O", 0.8659, 0.7249, 0.6397], ["Al", 0.5869, 0.5997, 0.7901], ["Al", 0.3903, 0.9323, 0.9246], ["Al", 0.1155, 0.2112, 0.5035], ["O", 0.9427, 0.4607, 0.4521], ["Al", 0.8153, 0.7605, 0.7889], ["O", 0.9846, 0.0655, 0.7582], ["Al", 0.7515, 0.6086, 0.5148], ["N", 0.9668, 0.2743, 0.9542], ["Si", 0.8869, 0.3744, 0.4888], ["N", 0.4965, 0.0548, 0.9066], ["N", 0.9075, 0.4818, 0.9062], ["Al", 0.4601, 0.2141, 0.632], ["N", 0.0404, 0.502, 0.7838], ["O", 0.5142, 0.5222, 0.7473], ["O", 0.9897, 0.8851, 0.8948], ["O", 0.1014, 0.2359, 0.7974]]}, "definitions": "The barrier for holes is the channel's valence edge less the insulator's, and that for electrons is the insulator's conduction edge less the channel's. By our own rule, the glass's valence edge passes over one filled level for every 20 anions, which in oxides usually puts it 0.2 to 0.7 eV under the highest, and with nitrogen can put it further. Its conduction edge passes over up to as many empty levels that are spread over fewer than ten atoms.", "run_times": ["r²SCAN and HSE06 on the channel's crystal in our DFT code (8 atoms): 26 s on 16 vCPUs (Intel Xeon).", "melt, quench and vibrations of the glass with PET-MAD, 6 runs (127 atoms): 1,505 to 2,962 s each on 4 vCPUs (AMD EPYC, Intel Xeon).", "r²SCAN relaxation of the glass in our DFT code, 6 runs (127 atoms): 155 to 329 s each on 16 vCPUs (Intel Xeon).", "levels of the glass in our DFT code, once with HSE06 and twice with dielectric-dependent PBE0, 6 runs (127 atoms): 204 to 456 s each on 16 vCPUs (Intel Xeon).", "melt and quench of the insulator on the channel with PET-MAD, 10 runs (245 atoms): 683 to 1,136 s each on 16 vCPUs (AMD EPYC, Intel Xeon).", "r²SCAN relaxation of the stack in our DFT code, 10 runs (245 atoms): 133 to 313 s each on 16 vCPUs (Intel Xeon)."]}